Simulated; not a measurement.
{"formula": "YHg3", "space_group": "P6_3/mmc", "property": "optical response and colour of a metal", "method": {"name": "r²SCAN", "program": "dft", "known_error": "In our tests on 21 metals, its reflectance near 633 nm missed the measured one by 4 percentage points in the median, but by 19 to 28 in copper, TiN and AuAl₂, and in an earlier test by 38 in VN."}, "notes": ["The spectrum is that of independent particles, without local fields or spin–orbit coupling. The free electrons' damping isn't calculated, but taken as 0.1 eV. The transitions between bands are smeared by 0.1 eV, and their lifetimes, which would smooth peaks and dips, are left out.", "A reflectance is a flat surface's at normal incidence, and the colour is that of its mirror reflection in daylight. They and ε are means over polarisations. The film is free-standing and has that mean ε, and the sunlight is AM1.5G. The sphere is far smaller than the wavelength, and a value for a range is a mean over photon energy.", "The lowest plasmon is taken as the first energy at which ε₁ rises through zero with an ε₂ under 2, or under 5 if that zero is sharp. The strongest peak of energy loss can lie far higher. Over 8 eV ε₁ often grazes zero, so the plasmon can be many eV wide, and another zero could have counted. Its energy hasn't been tested against measurement."], "structure": {"cell": {"a": 6.611, "c": 4.941}, "sites": [["Y", "2c", "1/3", "2/3", 0.25], ["Hg", "6h", 0.8347, 0.6694, 0.25]], "relaxed_in": "r²SCAN", "starting_structure": "a measured one from the Crystallography Open Database"}, "values": {"unscreened_plasma_energy_of_free_electrons_eV": 5.18, "least_unscreened_plasma_energy_over_polarisations_eV": 5.11, "polarisation_of_plasmon_and_onset": "none, as they are those of the mean ε", "lowest_plasmon_eV": 11.14, "interband_onset_eV": null, "reflectance_percent": {"450 nm": 58, "550 nm": 63, "633 nm": 70, "650 nm": 71}, "permittivity_at_633_nm": {"ε1": -13, "ε2": 14}, "interband_ε2": {"0.5 eV": 104, "0.75 eV": 60, "1 eV": 47, "1.25 eV": 33, "1.5 eV": 26, "2 eV": 13, "3 eV": 10, "5 eV": 5.0}, "plasmonic_quality_−ε1/ε2_at_633_nm": 0.93, "colour_CIELAB": {"L*": 84, "a*": 3, "b*": 5, "C*": 6}, "sunlight_absorbed_by_an_opaque_piece_percent": 29, "daylight_through_a_10_nm_film_percent": 30, "width_of_hyperbolic_range_eV": 0.0, "absorption_of_a_small_sphere_in_water_um2_per_um3": {"400 to 700 nm": 20, "700 to 1350 nm": 3.4}, "mean_interband_ε2_from_800_to_2500_nm": 49}, "ground_state": {"method": "r²SCAN", "program": "dft", "energy_above_hull_meV_per_atom": 0, "magnetic_order": "none"}, "notes_on_the_results": {"notes": ["The free electrons' plasma energy is 5.18 eV (5.2 across c and 5.1 along c). With the transitions between bands, the lowest plasmon lies at 11.14 eV, where the mean ε₁ rises through zero and ε₂, with the free electrons' part, is 1.4.", "The mean ε₂ of the transitions between bands is already over 1 at 0.3 eV, the lowest energy that is looked at, so no onset is given. A clear window, in which it stays under 1 just above the plasmon, is looked for only where the plasmon lies under 5 eV.", "At 633 nm, by axis, ε is −15 + 13i across c and −8.8 + 16i along c. Depending on the polarisation, it reflects 74% across c and 63% along c, a contrast of 11 points.", "The absorption of a small sphere of it in water has no strong, clear peak between 0.5 and 5 eV, but rises to 105 μm² per μm³ by 5 eV. The sphere's plasmon needs ε₁ near −3.5 and a small ε₂."]}, "run_times": {"this_property": ["r²SCAN single point with independent-particle optics (8 atoms, 441 k-points, 63 empty bands): 15 min on 4 vCPUs (AMD EPYC)."]}}